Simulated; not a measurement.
{"formula": "C12H20Cl2N2O2Pd", "space_group": "P2_1", "property": "orbital make-up of the electronic states", "method": {"name": "r²SCAN+rVV10, with Löwdin's projections of the states", "program": "our DFT code", "known_error": "In our tests on 61 crystals, our DFT code and VASP agreed within 0.05 eV on a centre and 1 point on a share nine times in ten, but another choice of orbitals often changes a share by 10 to 60% of itself, and typically moves a centre by 0.1 eV, or by 0.3 for an early metal's d and 0.7 for a metal's p."}, "notes": ["Our DFT code projects the states on free atoms' orbitals, made orthogonal by Löwdin's method, and our own script averages over energy, so counts and shares are approximate.", "A shell's centre is the mean energy of the middle 80% of its filled states, over all its element's atoms, and its marks are the means around their 10% and 90% points. Its count includes its share of the bonds, so a formally empty shell has one too.", "Energies are from the valence-band top, and states are counted down to −12 eV. A shell may have gaps between its marks, so its centre is a mean and needn't be a level. Weight in a distant band can pull a mark far out, and the centre too.", "The shares of the highest filled and the lowest empty state are means over any states that are degenerate with them. Those within 0.3 eV can differ, since a flatter band nearby can outweigh that state.", "The rest of the states lies in shells that aren't named, such as most elements' outer s, or in no orbital, as between the atoms. Most metals' empty p shells aren't projected on, so their neighbours' counts and shares take in part of that weight.", "The remaining notes are on the crystal's structure and ground state.", "In a crystal of molecules, the gap in r²SCAN+rVV10 was typically 35 to 45% narrower than by G₀W₀ in our tests."], "caution": "Some of these results are doubtful; see the notes after them.", "structure": {"cell": {"a": 6.201, "b": 12.662, "c": 9.881, "beta": 105.25}, "sites": [["N", "2a", 0.0354, -0.0016, 0.1156], ["N", "2a", 0.2955, 0.0325, 0.3605], ["H", "2a", 0.0112, 0.747, 0.0381], ["H", "2a", 0.0476, 0.2971, 0.2845], ["H", "2a", 0.0391, 0.1746, 0.477], ["H", "2a", 0.1449, 0.9357, 0.8836], ["H", "2a", 0.1591, 0.1774, 0.6615], ["H", "2a", 0.1823, 0.5257, 0.0823], ["H", "2a", 0.207, 0.4144, 0.2985], ["H", "2a", 0.1671, 0.29, 0.5598], ["H", "2a", 0.2161, 0.7441, 0.9439], ["H", "2a", 0.2551, 0.8255, 0.0925], ["H", "2a", 0.2792, 0.3016, 0.2128], ["H", "2a", 0.2488, 0.0112, 0.6741], ["H", "2a", 0.2415, 0.6859, 0.3535], ["H", "2a", 0.3252, 0.32, 0.9948], ["H", "2a", 0.3795, 0.9016, 0.613], ["H", "2a", 0.4516, 0.4465, 0.9845], ["H", "2a", 0.4095, 0.5297, 0.4779], ["H", "2a", 0.4137, 0.7876, 0.3159], ["H", "2a", 0.4151, 0.6628, 0.239], ["H", "2a", 0.4296, 0.211, 0.4471], ["Pd", "2a", 0.3301, 0.0766, 0.1718], ["C", "2a", 0.0301, 0.4598, 0.7811], ["C", "2a", 0.0159, 0.886, 0.9081], ["C", "2a", 0.1131, 0.4582, 1.0157], ["C", "2a", 0.1301, 0.7955, 1.0012], ["C", "2a", 0.1393, 0.3478, 0.2296], ["C", "2a", 0.1153, 0.9811, 0.3581], ["C", "2a", 0.179, 0.2042, 0.5603], ["C", "2a", 0.2961, 0.4021, 0.9623], ["C", "2a", 0.2932, 0.9767, 0.5842], ["C", "2a", 0.4048, 0.1712, 0.54], ["C", "2a", 0.4043, 0.7029, 0.335], ["C", "2a", 0.4161, 0.0527, 0.5075], ["O", "2a", 0.0817, 0.9506, 0.4784], ["O", "2a", 0.2093, 0.4004, 0.8074], ["Cl", "2a", 0.3307, 0.6552, 0.7333], ["Cl", "2a", 0.3363, 0.1207, 0.9471]], "relaxed_in": "r²SCAN+rVV10", "starting_structure": "a measured one from the Crystallography Open Database"}, "values": {"filled_shells": {"N 2p": {"electrons_per_atom": 3.5, "centre_eV": -4.99, "lower_mark_eV": -9.2, "upper_mark_eV": -1.3}, "H 1s": {"electrons_per_atom": 0.7, "centre_eV": -4.9, "lower_mark_eV": -10.2, "upper_mark_eV": -2.2}, "Pd 4d": {"electrons_per_atom": 8.7, "centre_eV": -1.62, "lower_mark_eV": -4.7, "upper_mark_eV": -0.2}, "C 2p": {"electrons_per_atom": 2.8, "centre_eV": -4.85, "lower_mark_eV": -9.1, "upper_mark_eV": -2.2}, "O 2p": {"electrons_per_atom": 4.2, "centre_eV": -5.48, "lower_mark_eV": -9.5, "upper_mark_eV": -1.9}, "Cl 3p": {"electrons_per_atom": 5.5, "centre_eV": -1.65, "lower_mark_eV": -3.4, "upper_mark_eV": -0.2}}, "shares_within_0.3_eV_of_the_valence_band_top_percent": {"Pd 4d": 43, "Cl 3p": 36, "C 2p": 7, "N 2p": 6, "O 2p": 5, "H 1s": 2, "the rest": 2}, "shares_within_0.3_eV_of_the_conduction_band_bottom_percent": {"N 2p": 26, "Pd 4d": 24, "C 2p": 21, "Cl 3p": 13, "O 2p": 6, "H 1s": 2, "the rest": 9}, "shares_of_the_highest_filled_state_percent": {"Pd 4d": 45, "Cl 3p": 29, "N 2p": 11, "C 2p": 7, "O 2p": 5, "H 1s": 2, "the rest": 1}, "shares_of_the_lowest_empty_state_percent": {"N 2p": 38, "C 2p": 38, "O 2p": 12, "Pd 4d": 3, "H 1s": 2, "Cl 3p": 1, "the rest": 6}}, "ground_state": {"method": "r²SCAN+rVV10", "program": "our DFT code", "energy_above_hull_meV_per_atom": 197, "magnetic_order": "none"}, "notes_on_the_results": {"notes": ["What a shell has below the lowest energy that is counted, as in the 2s bands of N, O and F, is left out, so its count can be short. That limit may run through a band here, so the marks and centres of H 1s may depend on it.", "The remaining notes are on the crystal's structure and ground state.", "Its volume ends 7% smaller than in the measured structure from which it began. The calculation leaves out thermal and zero-point expansion."]}, "run_times": {"this_property": ["Our DFT code, r²SCAN+rVV10 single point with density of states (78 atoms, 45 k-points, 300-point k-mesh for the density of states): 7.9 min on 16 vCPUs (Intel Xeon)."]}}